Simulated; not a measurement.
{"formula": "NiCr2GeO6", "space_group": "R3", "property": "relaxed structure and formation energy", "method": {"name": "r²SCAN+U (U = 2.4 eV on Ni and 1 eV on Cr)", "program": "dft", "known_error": "On oxides and halides with a U in our tests, it missed measured formation enthalpies by 0.03 eV per atom and volumes by 1% on average. Its competing phases and elements may have used any of our builds. Put on one zero, their energies agreed within 0.13 meV per atom in nine of ten, but about one magnetic run in fifty ended in another state."}, "notes": ["A learned potential took the relaxation's first steps, and DFT finished it. No distortion of lower symmetry was looked for, except any that an order of spins or orbitals brings, so the crystal may be unstable against one.", "The hull is built from a list of measured and predicted phases of these elements, in the same method. Most of those were relaxed by a learned potential and then loosely by DFT, which in a few left the potential's cell as it was.", "The energies of the metals with a U, and of O₂, F₂ and Cl₂, each have a shift that is fitted to measured formation enthalpies.", "A label such as Cr1 counts that element's sites, in the structure's order.", "The formation energy is relative to Ni's fitted energy, Cr's fitted energy, diamond Ge and O₂'s fitted energy.", "Our list of phases has no other structure of this formula, so none was compared.", "In our tests on oxides, the gap in r²SCAN with a U missed measured ones by 0.5 eV on average, and was about as often too wide as too narrow.", "r²SCAN+U can choose the wrong magnetic order, or give one to a crystal that really has none."], "structure": {"cell": {"a": 4.976, "c": 13.542}, "sites": [["Ni", "3a", 0, 0, 0], ["Cr", "3a", 0, 0, 0.2026], ["Cr", "3a", 0, 0, 0.704], ["Ge", "3a", 0, 0, 0.505], ["O", "9b", 0.0104, 0.357, 0.7755], ["O", "9b", 0.045, 0.6753, 0.2689]], "relaxed_in": "r²SCAN+U (U = 2.4 eV on Ni and 1 eV on Cr)", "before_relaxation": {"source": "a calculated one from the Alexandria database", "space_group": "R3", "cell": {"a": 5.056, "c": 13.73}, "sites": [["Ni", "3a", 0, 0, 0], ["Cr", "3a", 0, 0, 0.2024], ["Cr", "3a", 0, 0, 0.704], ["Ge", "3a", 0, 0, 0.5047], ["O", "9b", 0.0108, 0.3585, 0.7749], ["O", "9b", 0.0437, 0.6724, 0.2684]]}}, "values": {"formation_energy_eV_per_atom": -2.006, "energy_above_hull_meV_per_atom": 25, "band_gap_eV": 2.95, "gap_is_direct": true, "least_direct_gap_eV": 2.95, "density_g_per_cm3": 5.68, "volume_Å3_per_atom": 9.68, "magnetic_order": "ferrimagnetic", "kind_of_order_is_decided_in_this_method": true, "net_moment_μB_per_formula_unit": 4.0, "dimensions_of_bonding": 3, "is_polar": true, "nearest_neighbours_Å": {"Ge–O": 1.86, "Cr–O": 1.96, "Ni–O": 2.0}, "neighbours": {"Ni": "6 O (3 at 2.00 and 3 at 2.16 Å) [NiO₆ octahedron, angles 78 to 102°]", "Cr1": "6 O (3 at 1.96 and 3 at 2.02 Å) [CrO₆ octahedron, angles 82 to 101°]", "Cr2": "6 O (3 at 2.00 and 3 at 2.01 Å) [CrO₆ octahedron, angles 78 to 99°]", "Ge": "6 O (3 at 1.86 and 3 at 1.96 Å) [GeO₆ octahedron, angles 80 to 101°]", "O1": "1 Ge at 1.86 Å, 2 Cr at 2.00 and 2.02 Å and 1 Ni at 2.16 Å", "O2": "2 Cr at 1.96 and 2.01 Å, 1 Ge at 1.96 Å and 1 Ni at 2.00 Å"}, "shortest_distances_of_other_pairs_Å": {"Cr–Ge": 2.69, "Ni–Cr": 2.74, "Ni–Ge": 3.61, "Cr–Cr": 3.64}, "lowest_mixture_of_other_formulas": [{"formula": "Cr2O3", "space_group": "R-3c", "share_of_atoms": 0.5, "formation_energy_eV_per_atom": -2.375, "structure_is_from": "the Materials Project"}, {"formula": "Ni2GeO4", "space_group": "Fd-3m", "share_of_atoms": 0.35, "formation_energy_eV_per_atom": -1.587, "structure_is_from": "the Materials Project"}, {"formula": "GeO2", "space_group": "P4_2/mnm", "share_of_atoms": 0.15, "formation_energy_eV_per_atom": -1.917, "structure_is_from": "the Materials Project"}], "energy_above_that_mixture_meV_per_atom": 25}, "notes_on_the_results": {"notes": ["Through its 6 O, Ni shares a face with 1 Cr, edges with 3 Cr, and corners with 3 Cr and 6 Ge. Through its 6 O, Cr1 shares a face with 1 Ni, edges with 3 Ge, and corners with 3 Ni and 6 Cr (Cr–O–Cr 130 to 135°). Through its 6 O, Cr2 shares a face with 1 Ge, edges with 3 Ni, and corners with 6 Cr (Cr–O–Cr 130 to 135°) and 3 Ge. Through its 6 O, Ge shares a face with 1 Cr, edges with 3 Cr, and corners with 6 Ni and 3 Cr.", "Occupations of the d shells' natural orbitals, out of 1 for each spin, with U = 1 eV on Cr and 2.4 eV on Ni: Ni, majority 1.00 × 2, 0.99 × 3 and minority 1.00 × 3, 0.15 × 2; Cr1, majority 0.98 × 3, 0.31 × 2 and minority 0.23 × 2, 0.09 × 2, 0.08; Cr2, majority 0.98 × 3, 0.32 × 2 and minority 0.23 × 2, 0.08 × 3.", "The band gap is direct, at the zone-boundary point k = (0, 0.5, 1). Both edges of the gap belong to the majority spin. Here k is in the reciprocal axes of the conventional cell."]}, "run_times": {"relaxation_and_ground_state": ["The learned potential PET-OMat, first guess at the structure, which DFT may not use (10 atoms): 13 s on 4 vCPUs (AMD EPYC).", "r²SCAN+U single point, 13 runs: from 8 s (10 atoms, 98 k-points, spin-polarised, light settings) to 29 s (10 atoms, 432 k-points, spin-polarised) on 4 vCPUs (AMD EPYC), summing to 3.0 min.", "r²SCAN+U single point, 8 runs (20 atoms, 64 k-points, spin-polarised, light settings): 7 to 14 s each on 16 vCPUs (AMD EPYC), summing to 90 s.", "r²SCAN+U relaxation (10 atoms, 98 k-points, spin-polarised, 6 steps): 10 s on 16 vCPUs (AMD EPYC).", "r²SCAN+U relaxation (10 atoms, 98 k-points, spin-polarised, 5 steps): 22 s on 4 vCPUs (AMD EPYC).", "r²SCAN+U single point with band energies, 3 runs (10 atoms, 432 k-points, spin-polarised): from 10 s (bands at 37 k-points) to 13 s (bands at 15 k-points) on 16 vCPUs (AMD EPYC), summing to 36 s.", "Together these used 50 vCPU-minutes."]}}